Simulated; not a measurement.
{"formula": "CaPdAu3", "space_group": "Cmcm", "property": "relaxed structure and formation energy", "method": {"name": "r²SCAN", "program": "dft", "known_error": "On alloys and other crystals with few anions or none in our tests, it missed measured formation enthalpies by 0.05 eV per atom and volumes by 1.5% on average. Its competing phases and elements may have used any of our builds. Put on one zero, their energies agreed within 0.13 meV per atom in nine of ten, but about one magnetic run in fifty ended in another state."}, "notes": ["A learned potential took the relaxation's first steps, and DFT finished it. No distortion of lower symmetry was looked for, except any that an order of spins or orbitals brings, so the crystal may be unstable against one.", "The values with spin–orbit coupling rest on a further run, with no atom moved. All the others leave it out.", "The hull is built from a list of measured and predicted phases of these elements, in the same method. Most of those were relaxed by a learned potential and then loosely by DFT, which in a few left the potential's cell as it was.", "In our tests the cohesive energies of 22 transition metals missed by 0.4 eV per atom on average, and a compound carries its elements' errors in proportion.", "The states at the Fermi level are averaged over about 0.1 eV.", "A label such as Au1 counts that element's sites, in the structure's order.", "The formation energy is relative to fcc Ca, fcc Pd (ferromagnetic in r²SCAN, unlike the real metal; the moments lower that metal by about 10 meV per Pd atom) and fcc Au.", "Our list of phases has no other structure of this formula, so none was compared."], "caution": "Some of these results are doubtful; see the notes after them.", "structure": {"cell": {"a": 5.533, "b": 13.423, "c": 5.424}, "sites": [["Ca", "4c", 0, 0.4059, 0.25], ["Pd", "4a", 0, 0, 0], ["Au", "4c", 0, 0.8202, 0.25], ["Au", "8g", 0.247, 0.6433, 0.25]], "relaxed_in": "r²SCAN", "before_relaxation": {"source": "a calculated one from the Alexandria database", "space_group": "Cmcm", "cell": {"a": 5.577, "b": 13.604, "c": 5.464}, "sites": [["Ca", "4c", 0, 0.4072, 0.25], ["Pd", "4a", 0, 0, 0], ["Au", "4c", 0, 0.8207, 0.25], ["Au", "8g", 0.2473, 0.6441, 0.25]]}}, "values": {"formation_energy_eV_per_atom": -0.522, "energy_above_hull_meV_per_atom": 37, "cohesive_energy_eV_per_atom": 3.81, "band_gap_eV": 0.0, "states_at_fermi_level_per_eV_per_atom": 0.34, "unenhanced_sommerfeld_coefficient_mJ_per_K2_per_mol_of_atoms": 0.81, "density_g_per_cm3": 12.16, "volume_Å3_per_atom": 20.14, "magnetic_order": "none", "formation_energy_with_spin_orbit_eV_per_atom": -0.522, "band_gap_with_spin_orbit_eV": 0.0, "states_at_fermi_level_with_spin_orbit_per_eV_per_atom": 0.35, "dimensions_of_bonding": 3, "is_polar": false, "nearest_neighbours_Å": {"Pd–Pd": 2.71, "Au–Au": 2.73, "Ca–Au": 3.0}, "neighbours": {"Ca": "10 Au at 3.00 to 3.79 Å, 4 Pd at 3.33 Å and 2 Ca at 3.71 Å", "Pd": "2 Pd at 2.71 Å, 6 Au (4 at 2.74 and 2 at 2.77 Å) and 4 Ca at 3.33 Å [icosahedron]", "Au1": "6 Au (2 at 2.74 and 4 at 3.09 Å), 2 Pd at 2.77 Å and 2 Ca at 3.00 Å", "Au2": "5 Au at 2.73 to 3.09 Å, 2 Pd at 2.74 Å and 4 Ca (2 at 3.11, 1 at 3.47 and 1 at 3.79 Å)"}, "lowest_mixture_of_other_formulas": [{"formula": "Ca2Pd3Au4", "space_group": "Fmmm", "share_of_atoms": 0.42, "formation_energy_eV_per_atom": -0.624, "structure_is_from": "Alexandria"}, {"formula": "Ca2Au7", "space_group": "Cmcm", "share_of_atoms": 0.3, "formation_energy_eV_per_atom": -0.571, "structure_is_by_analogy": true}, {"formula": "Ca2Pd3Au9", "space_group": "C222", "share_of_atoms": 0.28, "formation_energy_eV_per_atom": -0.447, "structure_is_by_analogy": true}], "energy_above_that_mixture_meV_per_atom": 37}, "notes_on_the_results": {"notes": ["In a separate calculation of its elastic constants at 0 K, a strain lowered the structure's energy, so it came out mechanically unstable. These values are for it undistorted.", "No lower state came from starting with parallel or opposed spins."]}, "run_times": {"relaxation_and_ground_state": ["The learned potential PET-MAD, first guess at the structure, which DFT may not use (10 atoms): 14 s on 4 vCPUs (AMD EPYC).", "r²SCAN single point, 8 runs (10 atoms): from 12 s (160 k-points, light settings) to 37 s (480 k-points) on 4 vCPUs (AMD EPYC), summing to 2.5 min.", "r²SCAN single point, 5 runs (spin-polarised, light settings): from 10 s (10 atoms, 160 k-points) to 31 s (20 atoms, 96 k-points) on 16 vCPUs (AMD EPYC), summing to 1.7 min.", "r²SCAN relaxation (10 atoms, 200 k-points, 5 steps): 12 s on 16 vCPUs (AMD EPYC).", "r²SCAN single point with band energies (10 atoms, 200 k-points, bands at 200 k-points): 17 s on 16 vCPUs (AMD EPYC).", "r²SCAN single point with density of states (10 atoms, 162 k-points, 1,296-point k-mesh for the density of states): 17 s on 16 vCPUs (AMD EPYC).", "r²SCAN+SOC single point with density of states (10 atoms, 162 k-points, 1,296-point k-mesh for the density of states): 53 s on 16 vCPUs (AMD EPYC).", "Together these used 65 vCPU-minutes."]}}